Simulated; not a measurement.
{"formula": "Y2Cu2Ga3", "space_group": "Cmcm", "property": "plasma frequency and Fermi velocity", "method": {"name": "r²SCAN", "program": "The DFT code and BoltzTraP2 26.3.1", "known_error": "In our tests on 28 metals, its plasma frequencies missed the measured ones by 13% in the median and were mostly too high, most of all in the magnets Fe and FeSn, at 1.7 and 2.6 times the measured."}, "notes": ["BoltzTraP2 interpolated the bands from 2520 irreducible k-points. The sums over the Fermi surface are at 300 K, without spin–orbit coupling. The plasma frequency is Drude's, unscreened. All electrons are taken to have one mean free path λ, which isn't calculated. Correlations that make electrons heavier are left out."], "values": {"plasma_frequency_eV": 3.36, "rms_fermi_velocity_1e5_m_per_s": 3.84, "resistivity_times_mean_free_path_1e-16_ohm_m2": 18.4, "lowest_plasma_frequency_eV": 3.12, "highest_plasma_frequency_eV": 3.73, "resistivity_times_mean_free_path_along_best_axis_1e-16_ohm_m2": 15.5, "resistivity_times_mean_free_path_along_worst_axis_1e-16_ohm_m2": 21.5}, "structure": {"cell": {"a": 4.2, "b": 18.048, "c": 6.865}, "sites": [["Y", "4c", 0, 0.0537, 0.25], ["Y", "4c", 0, 0.8401, 0.25], ["Cu", "8f", 0, 0.3104, 0.5646], ["Ga", "4c", 0, 0.2238, 0.25], ["Ga", "8f", 0, 0.4378, 0.0704]], "relaxed_in": "r²SCAN", "starting_structure": "a calculated one from the Alexandria database"}, "ground_state": {"method": "r²SCAN", "program": "dft", "energy_above_hull_meV_per_atom": 34, "magnetic_order": "none"}, "notes_on_the_results": {"notes": ["The plasma frequency is 3.73 eV along a, 3.20 along b and 3.12 along c, with a root mean square of 3.36. On their own k-mesh, these sums have 0.54 states per eV and atom at the Fermi level.", "The resistivity times λ is 15.5 × 10⁻¹⁶ Ω m² along a, 19.2 along b and 21.5 along c, with a harmonic mean of 18.4."]}, "run_times": {"this_property": ["r²SCAN single point with band energies, 11 runs (14 atoms, 200 k-points): from 10 s (bands at 71 k-points) to 54 s (bands at 1,018 k-points) on 16 vCPUs (AMD EPYC), summing to 6.0 min.", "BoltzTraP2, band interpolation and Boltzmann transport, 5 runs (14 atoms, 10 bands): from 3 s (71 irreducible k-points) to 42 s (2,520 irreducible k-points) on 4 vCPUs (AMD EPYC), summing to 60 s.", "Together these used 1.7 vCPU-hours."]}}